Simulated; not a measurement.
{"formula": "In5GaI6", "space_group": "C2/m", "property": "orbital make-up of the electronic states", "method": {"name": "r²SCAN+rVV10, with Löwdin's projections of the states", "program": "our DFT code", "known_error": "In our tests on 61 crystals, our DFT code and VASP agreed within 0.05 eV on a centre and 1 point on a share nine times in ten, but another choice of orbitals often changes a share by 10 to 60% of itself, and typically moves a centre by 0.1 eV, or by 0.3 for an early metal's d and 0.7 for a metal's p."}, "notes": ["Our DFT code projects the states on free atoms' orbitals, made orthogonal by Löwdin's method, and our own script averages over energy, so counts and shares are approximate.", "A shell's centre is the mean energy of the middle 80% of its filled states, over all its element's atoms, and its marks are the means around their 10% and 90% points. Its count includes its share of the bonds, so a formally empty shell has one too.", "Energies are from the valence-band top, and states are counted down to −17 eV. A shell may have gaps between its marks, so its centre is a mean and needn't be a level. Weight in a distant band can pull a mark far out, and the centre too.", "The shares of the highest filled and the lowest empty state are means over any states that are degenerate with them. Those within 0.3 eV can differ, since a flatter band nearby can outweigh that state.", "The rest of the states lies in shells that aren't named, such as most elements' outer s, or in no orbital, as between the atoms.", "These states are calculated without spin–orbit coupling, which would split I 5p and In 5p.", "The remaining notes are on the crystal's structure and ground state.", "The gap of a halide in r²SCAN+rVV10 is typically 25 to 35% too narrow, by our tests."], "values": {"filled_shells": {"In 5s": {"electrons_per_atom": 1.9, "centre_eV": -3.5, "lower_mark_eV": -5.4, "upper_mark_eV": -0.8}, "In 5p": {"electrons_per_atom": 1.0, "centre_eV": null, "lower_mark_eV": null, "upper_mark_eV": -1.6}, "Ga 4s": {"electrons_per_atom": 2.0, "centre_eV": -4.37, "lower_mark_eV": -5.9, "upper_mark_eV": -1.2}, "Ga 4p": {"electrons_per_atom": 1.1, "centre_eV": null, "lower_mark_eV": null, "upper_mark_eV": -1.7}, "I 5p": {"electrons_per_atom": 5.2, "centre_eV": -2.99, "lower_mark_eV": -5.0, "upper_mark_eV": -1.3}}, "shares_within_0.3_eV_of_the_valence_band_top_percent": {"I 5p": 48, "In 5s": 41, "In 5p": 5, "Ga 4s": 5, "Ga 4p": 1, "the rest": 2}, "shares_within_0.3_eV_of_the_conduction_band_bottom_percent": {"In 5p": 67, "Ga 4p": 12, "I 5p": 3, "In 5s": 1, "the rest": 16}, "shares_of_the_highest_filled_state_percent": {"I 5p": 51, "In 5s": 42, "Ga 4s": 5, "In 5p": 1, "the rest": 1}, "shares_of_the_lowest_empty_state_percent": {"In 5p": 71, "Ga 4p": 11, "the rest": 18}}, "structure": {"cell": {"a": 8.391, "b": 14.366, "c": 8.342, "beta": 109.14}, "sites": [["In", "2a", 0, 0, 0], ["In", "4g", 0, 0.3289, 0], ["In", "4h", 0, 0.1648, 0.5], ["Ga", "2d", 0, 0.5, 0.5], ["I", "4i", 0.2643, 0, 0.7531], ["I", "8j", 0.2393, 0.339, 0.7395]], "relaxed_in": "r²SCAN+rVV10", "starting_structure": "a calculated one from the Alexandria database"}, "ground_state": {"method": "r²SCAN+rVV10", "program": "our DFT code", "energy_above_hull_meV_per_atom": 78, "magnetic_order": "none"}, "notes_on_the_results": {"notes": ["Part of In 5p lies far down, among the s bands, which pull its lower mark down to −13.1 eV, and can pull its centre too, which comes out at −4.38 eV, so neither is given as a value.", "Part of Ga 4p lies far down, among the s bands, which pull its lower mark down to −13.1 eV, and can pull its centre too, which comes out at −4.34 eV, so neither is given as a value."]}, "run_times": {"this_property": ["Our DFT code, r²SCAN+rVV10 single point with density of states (12 atoms, 4×4×4 k-mesh, 448-point k-mesh for the density of states): 68 s on 16 vCPUs (Intel Xeon)."]}}